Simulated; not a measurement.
{"pair": "Os–Pb", "atomic_numbers": [76, 82], "series": ["Short-range repulsion between Os and another atom", "Short-range repulsion between Pb and another atom"], "about": "The energy of two neutral atoms as they're pushed together, over that of the separate atoms in the same method. It sets how an ion scatters and slows in plasma etching, sputtering and implantation. Each value is that of the lowest electronic state found with the nuclei at rest. A real collision can be too fast to stay in that state, and can eject electrons, and in a solid the neighbours change the last few eV.", "method": "All-electron calculations in PySCF, spin-unrestricted, with scalar relativity (spin-free X2C), Gaussian nuclei, density fitting and no spin–orbit coupling. The basis is Dyall's uncontracted all-electron triple-zeta one, to which we added even-tempered diffuse functions, and d and f functions in its gaps. It has no counterpoise correction. Of the functionals, r²SCAN is the main one, and only ωB97M-V has a term for dispersion.", "search": "At each distance r²SCAN searched the spins and the numbers of filled σ, π, δ and φ orbitals, in the like double-zeta basis, with real orbitals and the symmetry C2v. It moved one electron at a time, tried the neighbouring distances' configurations and orbitals, and tried opposite spins on the two atoms. The other methods ranked up to twelve of its configurations within 2 eV of its lowest, in that basis. Its own lowest few and each of theirs were then run in the triple-zeta basis, where each method gives its lowest. They all start from r²SCAN's orbitals, so they can miss a state that it puts higher or lacks, as where Hartree–Fock would part the two spins further, or slide into another of the same symmetry. No solution's stability was tested, so one may be a saddle point, and too high. For each free atom, up to eight within 2 eV were run in every method. A d-block atom was also run from every high-spin filling of its s and d orbitals, and of their hybrids. Under about 100 eV, Hartree–Fock then made a like search of its own for the pair, and gives the lower of its two results. MP2 and CCSD(T) weren't run on that search's states.", "correlated_methods": "CCSD(T) is unrestricted MP2 in the triple-zeta basis, plus the difference between CCSD(T) and MP2 in the double-zeta one, without its highest empty orbitals. For the pair it's the lowest over the configurations that are lowest in r²SCAN, ωB97M-V or MP2. A run with an amplitude over 0.6 has broken down, and isn't counted, for the pair or for an atom. CCSD(T) also needs the same Hartree–Fock determinant in both bases. So under 100 eV it isn't given where a jump in the difference between their MP2 correlation energies suggests otherwise, as at about 0.2% of points. MP2 and CCSD(T) correlate the outer 22 of the 158 electrons, and are given only at distances where a gap still lies between those and the rest. In MP2 tests of four heavy pairs that freeze shallow shells, that raised the repulsion by up to 4% at 20 to 110 eV, and by up to 16% at a few eV.", "formulas": "ZBL, Kr–C and Molière aren't calculations of this pair. They're the general screened Coulomb formulas that simulators of sputtering and implantation use, with the last two on Firsov's screening length, as in SDTrimSP's manual (Mutzke et al., report IPP 2019-02).", "numerical_checks": "A sample of 89 pairs was searched again, about twice as widely. Atoms with open d shells are the hardest to search, and there is one such atom in 39 of those pairs, and two in 14. Of the sample's 1845 distances, the second search was over 0.05 eV lower at 5 (at worst by 0.08 eV, for Mg–La at 2.2 Å, or 4% of its energy of 2.11 eV), and the first at 4 (at worst by 0.12 eV, for Br–Zr at 2 Å, or 7.1% of its energy of -1.67 eV). At 24 test geometries of 12 pairs, a much finer grid, exact integrals on the same density, and dropping fewer nearly dependent functions each moved r²SCAN's repulsion by at most 0.004 eV, and at most 0.7%.", "lab_check": "This sort of pair hasn't been checked against measurements, which we have only for pairs of noble gases. Pairs of noble gases missed our check against 26 curves of 14 pairs, which were fitted to the scattering of fast beams between 1954 and 1974, and mostly come from one review (Leonas, Sov. Phys. Usp. 15, 266 (1973)). At the middles of those curves, from 0.4 to 78 eV, r²SCAN's closest approach is off by a mean 5.4% (the mark was 5%, the signed mean is +3.7% and the worst 13%), CCSD(T)'s by 5.4% and the ZBL formula's by 9.7%. In its changes between pairs, of a mean 0.61 Å, r²SCAN is off by 21% (the mark was a third), with the right sign in 219 of the 222 over 0.1 Å.", "doubts": ["All the methods lack spin–orbit coupling, which is strong in Os and Pb. In rough tests of six pairs with W, Pt, Pb or Bi (smeared r²SCAN without spin, in the double-zeta basis), it raised the repulsion by 8 to 48% at 2 to 5 eV, and moved it by up to 5% near 35 eV, and by at most 0.6% over 200 eV. So the last few eV are probably too low, and the free atom's spin needn't be the real one's.", "Some of these results are doubtful; see the notes after them."], "free_atoms_in_r²SCAN": {"Os": {"spin": 4, "highest_filled_level_eV": -5.02}, "Pb": {"spin": 2, "highest_filled_level_eV": -4.2}}, "energies_eV": [{"distance_Å": 0.45, "r²SCAN": 8144.5, "LDA": 8123.0, "PBE0": 8139.4, "ωB97M-V": 8144.0, "Hartree–Fock": 8156.7, "MP2": 8149.1, "CCSD(T)": 8150.5, "ZBL": 9421.7, "Kr–C": 7645.8, "Molière": 9850.1}, {"distance_Å": 0.5, "r²SCAN": 5649.2, "LDA": 5632.0, "PBE0": 5643.8, "ωB97M-V": 5647.1, "Hartree–Fock": 5652.3, "ZBL": 6738.1, "Kr–C": 5374.7, "Molière": 7113.5}, {"distance_Å": 0.6, "r²SCAN": 2935.2, "LDA": 2922.7, "PBE0": 2931.7, "ωB97M-V": 2934.0, "Hartree–Fock": 2938.4, "ZBL": 3633.7, "Kr–C": 2802.2, "Molière": 3826.4}, {"distance_Å": 0.7, "r²SCAN": 1643.0, "LDA": 1633.1, "PBE0": 1640.7, "ωB97M-V": 1642.5, "Hartree–Fock": 1647.6, "ZBL": 2066.6, "Kr–C": 1539.7, "Molière": 2119.6}, {"distance_Å": 0.8, "r²SCAN": 960.4, "LDA": 952.6, "PBE0": 959.0, "ωB97M-V": 960.4, "Hartree–Fock": 965.6, "ZBL": 1223.5, "Kr–C": 877.3, "Molière": 1199.0}, {"distance_Å": 0.9, "r²SCAN": 581.4, "LDA": 575.0, "PBE0": 580.4, "ωB97M-V": 581.4, "Hartree–Fock": 586.5, "ZBL": 748.4, "Kr–C": 512.8, "Molière": 689.0}, {"distance_Å": 1.0, "r²SCAN": 363.3, "LDA": 357.8, "PBE0": 362.5, "ωB97M-V": 363.4, "Hartree–Fock": 368.5, "MP2": 365.0, "CCSD(T)": 365.7, "ZBL": 470.8, "Kr–C": 305.3, "Molière": 400.9}, {"distance_Å": 1.1, "r²SCAN": 232.5, "LDA": 227.5, "PBE0": 232.0, "ωB97M-V": 232.7, "Hartree–Fock": 238.2, "MP2": 233.9, "CCSD(T)": 234.7, "ZBL": 303.6, "Kr–C": 184.3, "Molière": 235.7}, {"distance_Å": 1.2, "r²SCAN": 150.7, "LDA": 146.2, "PBE0": 150.4, "ωB97M-V": 151.1, "Hartree–Fock": 157.0, "MP2": 151.4, "CCSD(T)": 152.6, "ZBL": 200.1, "Kr–C": 112.4, "Molière": 139.7}, {"distance_Å": 1.3, "r²SCAN": 97.98, "LDA": 93.95, "PBE0": 97.89, "ωB97M-V": 98.59, "Hartree–Fock": 104.6, "MP2": 98.1, "CCSD(T)": 99.51, "ZBL": 134.6, "Kr–C": 69.14, "Molière": 83.36}, {"distance_Å": 1.4, "r²SCAN": 63.67, "LDA": 60.11, "PBE0": 63.75, "ωB97M-V": 64.42, "Hartree–Fock": 70.28, "MP2": 63.3, "CCSD(T)": 64.87, "ZBL": 92.18, "Kr–C": 42.81, "Molière": 50.05}, {"distance_Å": 1.5, "r²SCAN": 41.31, "LDA": 38.12, "PBE0": 41.48, "ωB97M-V": 42.11, "Hartree–Fock": 47.68, "MP2": 40.54, "CCSD(T)": 42.19, "ZBL": 64.15, "Kr–C": 26.65, "Molière": 30.2}, {"distance_Å": 1.6, "r²SCAN": 26.59, "LDA": 23.86, "PBE0": 26.88, "ωB97M-V": 27.52, "Hartree–Fock": 31.9, "MP2": 25.62, "CCSD(T)": 27.31, "ZBL": 45.28, "Kr–C": 16.67, "Molière": 18.31}, {"distance_Å": 1.8, "r²SCAN": 9.251, "LDA": 7.186, "PBE0": 9.598, "ωB97M-V": 10.17, "Hartree–Fock": 14.08, "MP2": 9.647, "CCSD(T)": 9.979, "ZBL": 23.37, "Kr–C": 6.602, "Molière": 6.802}, {"distance_Å": 2.0, "r²SCAN": 1.504, "LDA": -0.453, "PBE0": 1.669, "ωB97M-V": 2.139, "Hartree–Fock": 5.315, "MP2": 1.466, "CCSD(T)": 1.958, "ZBL": 12.52, "Kr–C": 2.648, "Molière": 2.559}, {"distance_Å": 2.2, "r²SCAN": -1.826, "LDA": -3.6, "PBE0": -1.644, "ωB97M-V": -1.158, "Hartree–Fock": 1.454, "MP2": -1.525, "CCSD(T)": -1.423, "ZBL": 6.889, "Kr–C": 1.073, "Molière": 0.973}, {"distance_Å": 2.4, "r²SCAN": -2.893, "LDA": -4.481, "PBE0": -2.664, "ωB97M-V": -2.142, "Hartree–Fock": -0.13, "MP2": -2.811, "CCSD(T)": -2.488, "ZBL": 3.866, "Kr–C": 0.438, "Molière": 0.373}], "closest_approach": {"about": "The turning point of a head-on collision with that energy in the centre-of-mass frame, by interpolating each method's energies.", "values": [{"energy_eV": 1, "distance_Å": {"r²SCAN": 2.021, "LDA": 1.945, "PBE0": 2.028, "ωB97M-V": 2.05, "Hartree–Fock": 2.235, "MP2": 2.022, "CCSD(T)": 2.041, "ZBL": 2.887, "Kr–C": 2.216, "Molière": 2.194}, "formulas'_errors_in_%_of_r²SCAN's_distance": {"ZBL": 42.8, "Kr–C": 9.6, "Molière": 8.6}, "of_the_methods_but_Hartree–Fock": {"spread_in_%_of_r²SCAN's_distance": 5.1, "against_ZBL": "all stop the atoms closer together"}}, {"energy_eV": 3, "distance_Å": {"r²SCAN": 1.946, "LDA": 1.889, "PBE0": 1.952, "ωB97M-V": 1.968, "Hartree–Fock": 2.102, "MP2": 1.944, "CCSD(T)": 1.962, "ZBL": 2.49, "Kr–C": 1.973, "Molière": 1.967}, "formulas'_errors_in_%_of_r²SCAN's_distance": {"ZBL": 28.0, "Kr–C": 1.4, "Molière": 1.1}, "of_the_methods_but_Hartree–Fock": {"spread_in_%_of_r²SCAN's_distance": 4.1, "against_ZBL": "all stop the atoms closer together"}}, {"energy_eV": 10, "distance_Å": {"r²SCAN": 1.787, "LDA": 1.753, "PBE0": 1.793, "ωB97M-V": 1.803, "Hartree–Fock": 1.875, "MP2": 1.794, "CCSD(T)": 1.8, "ZBL": 2.074, "Kr–C": 1.71, "Molière": 1.722}, "formulas'_errors_in_%_of_r²SCAN's_distance": {"ZBL": 16.1, "Kr–C": -4.3, "Molière": -3.6}, "of_the_methods_but_Hartree–Fock": {"spread_in_%_of_r²SCAN's_distance": 2.8, "against_ZBL": "all stop the atoms closer together"}}, {"energy_eV": 30, "distance_Å": {"r²SCAN": 1.573, "LDA": 1.552, "PBE0": 1.575, "ωB97M-V": 1.58, "Hartree–Fock": 1.615, "MP2": 1.566, "CCSD(T)": 1.579, "ZBL": 1.723, "Kr–C": 1.475, "Molière": 1.501}, "formulas'_errors_in_%_of_r²SCAN's_distance": {"ZBL": 9.5, "Kr–C": -6.3, "Molière": -4.6}, "of_the_methods_but_Hartree–Fock": {"spread_in_%_of_r²SCAN's_distance": 1.8, "against_ZBL": "all stop the atoms closer together"}}, {"energy_eV": 100, "distance_Å": {"r²SCAN": 1.295, "LDA": 1.286, "PBE0": 1.295, "ωB97M-V": 1.297, "Hartree–Fock": 1.311, "MP2": 1.296, "CCSD(T)": 1.299, "ZBL": 1.378, "Kr–C": 1.224, "Molière": 1.265}, "formulas'_errors_in_%_of_r²SCAN's_distance": {"ZBL": 6.4, "Kr–C": -5.5, "Molière": -2.4}, "of_the_methods_but_Hartree–Fock": {"spread_in_%_of_r²SCAN's_distance": 1.0, "against_ZBL": "all stop the atoms closer together"}}, {"energy_eV": 300, "distance_Å": {"r²SCAN": 1.042, "LDA": 1.038, "PBE0": 1.042, "ωB97M-V": 1.042, "Hartree–Fock": 1.046, "MP2": 1.044, "CCSD(T)": 1.045, "ZBL": 1.103, "Kr–C": 1.003, "Molière": 1.054}, "formulas'_errors_in_%_of_r²SCAN's_distance": {"ZBL": 5.8, "Kr–C": -3.7, "Molière": 1.1}, "of_the_methods_but_Hartree–Fock": {"spread_in_%_of_r²SCAN's_distance": 0.6, "against_ZBL": "all stop the atoms closer together"}}, {"energy_eV": 1000, "distance_Å": {"r²SCAN": 0.792, "LDA": 0.791, "PBE0": 0.792, "ωB97M-V": 0.792, "Hartree–Fock": 0.793, "ZBL": 0.84, "Kr–C": 0.776, "Molière": 0.832}, "formulas'_errors_in_%_of_r²SCAN's_distance": {"ZBL": 6.1, "Kr–C": -2.0, "Molière": 5.1}, "of_the_methods_but_Hartree–Fock": {"spread_in_%_of_r²SCAN's_distance": 0.2, "against_ZBL": "all stop the atoms closer together"}}, {"energy_eV": 3000, "distance_Å": {"r²SCAN": 0.596, "LDA": 0.596, "PBE0": 0.596, "ωB97M-V": 0.596, "Hartree–Fock": 0.597, "ZBL": 0.633, "Kr–C": 0.589, "Molière": 0.641}, "formulas'_errors_in_%_of_r²SCAN's_distance": {"ZBL": 6.1, "Kr–C": -1.2, "Molière": 7.4}, "of_the_methods_but_Hartree–Fock": {"spread_in_%_of_r²SCAN's_distance": 0.1, "against_ZBL": "all stop the atoms closer together"}}]}, "momentum_transfer_cross_section": {"about": "The classical scattering integral of 1 − cos θ over the impact area, at that energy in the centre-of-mass frame, by our own quadrature. A calculated curve counts only where it's positive, so the pair's attraction is left out. The nuclear stopping is the energy that the moving atom loses to one at rest, integrated over the impact area, and so is that area times half its loss in a head-on collision. It's for the elements' mean masses, and leaves out electronic stopping.", "values": [{"energy_eV": 100, "area_Å²": {"r²SCAN": 6.0, "LDA": 5.9, "PBE0": 6.0, "ωB97M-V": 6.02, "Hartree–Fock": 6.18, "MP2": 5.98, "CCSD(T)": 6.03, "ZBL": 6.8, "Kr–C": 5.25, "Molière": 5.54}, "formulas'_errors_in_%_of_r²SCAN's_area": {"ZBL": 13.3, "Kr–C": -12.5, "Molière": -7.6}, "nuclear_stopping": {"Os on Pb": {"energy_in_the_laboratory_eV": 192, "eV_Å²": {"r²SCAN": 574.0, "ZBL": 651.0}}, "Pb on Os": {"energy_in_the_laboratory_eV": 209, "eV_Å²": {"r²SCAN": 626.0, "ZBL": 709.0}}}}, {"energy_eV": 300, "area_Å²": {"r²SCAN": 3.98, "LDA": 3.94, "PBE0": 3.97, "ωB97M-V": 3.98, "Hartree–Fock": 4.02, "MP2": 3.98, "CCSD(T)": 3.99, "ZBL": 4.41, "Kr–C": 3.6, "Molière": 3.93}, "formulas'_errors_in_%_of_r²SCAN's_area": {"ZBL": 11.0, "Kr–C": -9.4, "Molière": -1.2}, "nuclear_stopping": {"Os on Pb": {"energy_in_the_laboratory_eV": 575, "eV_Å²": {"r²SCAN": 1140.0, "ZBL": 1270.0}}, "Pb on Os": {"energy_in_the_laboratory_eV": 627, "eV_Å²": {"r²SCAN": 1240.0, "ZBL": 1380.0}}}}, {"energy_eV": 1000, "area_Å²": {"r²SCAN": 2.34, "LDA": 2.33, "PBE0": 2.34, "ωB97M-V": 2.34, "Hartree–Fock": 2.35, "ZBL": 2.62, "Kr–C": 2.22, "Molière": 2.52}, "formulas'_errors_in_%_of_r²SCAN's_area": {"ZBL": 11.8, "Kr–C": -5.1, "Molière": 7.5}, "nuclear_stopping": {"Os on Pb": {"energy_in_the_laboratory_eV": 1918, "eV_Å²": {"r²SCAN": 2240.0, "ZBL": 2510.0}}, "Pb on Os": {"energy_in_the_laboratory_eV": 2089, "eV_Å²": {"r²SCAN": 2440.0, "ZBL": 2730.0}}}}, {"energy_eV": 3000, "area_Å²": {"r²SCAN": 1.36, "LDA": 1.36, "PBE0": 1.36, "ωB97M-V": 1.36, "Hartree–Fock": 1.36, "ZBL": 1.53, "Kr–C": 1.32, "Molière": 1.55}, "formulas'_errors_in_%_of_r²SCAN's_area": {"ZBL": 12.5, "Kr–C": -2.9, "Molière": 13.9}, "nuclear_stopping": {"Os on Pb": {"energy_in_the_laboratory_eV": 5754, "eV_Å²": {"r²SCAN": 3910.0, "ZBL": 4400.0}}, "Pb on Os": {"energy_in_the_laboratory_eV": 6268, "eV_Å²": {"r²SCAN": 4260.0, "ZBL": 4800.0}}}}]}, "electronic_states": {"about": "In r²SCAN. The screening is the energy as a share of the bare nuclei's repulsion. The spin is the excess of electrons with one spin over those with the other, or 2S. Where S² is well over S(S + 1), the determinant mixes several spin states, and its spin needn't be the true ground state's. Other methods' spins are given where their lowest configuration's differs. A dipole is positive if the second atom's end is. The next configuration's energy is over the lowest's, and is given only where one that was run lies within 1 eV. It has to differ in its numbers of σ, π, δ or φ electrons, or of doubly filled orbitals.", "values": [{"distance_Å": 0.45, "screening": 0.0408, "electrons": "52 σ, 64 π, 32 δ, 10 φ", "S²": 3.0, "highest_filled_level_eV": -3.66, "dipole_D": 1.54, "spin_in_other_methods": {"LDA": 0, "MP2": 0}, "next_configuration_eV": 0.22, "starts_tried": 19}, {"distance_Å": 0.5, "screening": 0.0315, "electrons": "53 σ, 64 π, 32 δ, 9 φ", "highest_filled_level_eV": -2.29, "dipole_D": -0.19, "spin_in_other_methods": {"LDA": 0, "PBE0": 0, "ωB97M-V": 0, "Hartree–Fock": 0}, "next_configuration_eV": 0.24, "starts_tried": 15}, {"distance_Å": 0.6, "screening": 0.0196, "electrons": "54 σ, 64 π, 32 δ, 8 φ", "spin": 0, "S²": 0.0, "highest_filled_level_eV": -5.06, "dipole_D": 1.82, "starts_tried": 7}, {"distance_Å": 0.7, "screening": 0.0128, "electrons": "54 σ, 64 π, 32 δ, 8 φ", "spin": 0, "S²": 0.0, "highest_filled_level_eV": -5.36, "dipole_D": 2.05, "starts_tried": 6}, {"distance_Å": 0.8, "screening": 0.00856, "electrons": "54 σ, 64 π, 32 δ, 8 φ", "spin": 0, "S²": 0.0, "highest_filled_level_eV": -5.47, "dipole_D": 1.95, "starts_tried": 5}, {"distance_Å": 0.9, "screening": 0.00583, "electrons": "54 σ, 64 π, 32 δ, 8 φ", "spin": 0, "S²": 0.0, "highest_filled_level_eV": -5.68, "dipole_D": 1.42, "starts_tried": 7}, {"distance_Å": 1.0, "screening": 0.00405, "electrons": "54 σ, 64 π, 32 δ, 8 φ", "spin": 0, "S²": 0.0, "highest_filled_level_eV": -5.93, "dipole_D": 0.44, "starts_tried": 7}, {"distance_Å": 1.1, "screening": 0.00285, "electrons": "54 σ, 64 π, 32 δ, 8 φ", "spin": 0, "S²": 0.0, "highest_filled_level_eV": -5.94, "dipole_D": -0.44, "starts_tried": 10}, {"distance_Å": 1.2, "screening": 0.00202, "electrons": "54 σ, 64 π, 32 δ, 8 φ", "spin": 0, "S²": 0.0, "highest_filled_level_eV": -5.68, "dipole_D": -0.57, "starts_tried": 26}, {"distance_Å": 1.3, "screening": 0.00142, "electrons": "54 σ, 64 π, 32 δ, 8 φ", "spin": 0, "S²": 0.0, "highest_filled_level_eV": -5.4, "dipole_D": -0.24, "starts_tried": 27}, {"distance_Å": 1.4, "screening": 0.000993, "electrons": "54 σ, 64 π, 32 δ, 8 φ", "spin": 0, "S²": 0.0, "highest_filled_level_eV": -5.18, "dipole_D": 0.28, "starts_tried": 29}, {"distance_Å": 1.5, "screening": 0.00069, "electrons": "54 σ, 64 π, 32 δ, 8 φ", "spin": 0, "S²": 0.0, "highest_filled_level_eV": -4.94, "dipole_D": 0.9, "starts_tried": 29}, {"distance_Å": 1.6, "screening": 0.000474, "electrons": "55 σ, 64 π, 31 δ, 8 φ", "S²": 2.03, "highest_filled_level_eV": -4.74, "dipole_D": 0.78, "spin_in_other_methods": {"LDA": 0, "MP2": 0, "CCSD(T)": 0}, "next_configuration_eV": 0.17, "starts_tried": 35}, {"distance_Å": 1.8, "screening": 0.000186, "electrons": "55 σ, 64 π, 31 δ, 8 φ", "S²": 2.03, "highest_filled_level_eV": -4.78, "dipole_D": 1.06, "next_configuration_eV": 0.78, "starts_tried": 36}, {"screening": 3.35e-05, "electrons": "56 σ, 64 π, 30 δ, 8 φ", "S²": 2.07, "highest_filled_level_eV": -4.78, "dipole_D": -0.24, "spin_in_other_methods": {"MP2": 0}, "next_configuration_eV": 0.09, "starts_tried": 39}, {"distance_Å": 2.2, "screening": -4.48e-05, "electrons": "56 σ, 64 π, 30 δ, 8 φ", "S²": 2.17, "highest_filled_level_eV": -4.52, "dipole_D": 0.0, "spin_in_other_methods": {"MP2": 0}, "next_configuration_eV": 0.14, "starts_tried": 36}, {"distance_Å": 2.4, "screening": -7.74e-05, "electrons": "56 σ, 64 π, 30 δ, 8 φ", "S²": 2.42, "highest_filled_level_eV": -4.38, "dipole_D": 0.29, "spin_in_other_methods": {"MP2": 0}, "next_configuration_eV": 0.16, "starts_tried": 38}]}, "convergence_with_the_basis": [{"distance_Å": 0.6, "r²SCAN_eV": {"double_zeta": 2975.2, "triple_zeta": 2935.2, "quadruple_zeta": 2927.1}, "triple_over_quadruple_in_%": 0.3}, {"distance_Å": 1.0, "r²SCAN_eV": {"double_zeta": 371.9, "triple_zeta": 363.3, "quadruple_zeta": 360.1}, "triple_over_quadruple_in_%": 0.9}, {"distance_Å": 1.6, "r²SCAN_eV": {"double_zeta": 27.24, "triple_zeta": 26.59, "quadruple_zeta": 26.42}, "triple_over_quadruple_in_%": 0.6}, {"distance_Å": 2.0, "r²SCAN_eV": {"double_zeta": 1.56, "triple_zeta": 1.504, "quadruple_zeta": 1.47}, "triple_over_quadruple_in_%": 2.3}], "against_VASP": {"about": "How close VASP's PAW files can come. These are other runs than those above: r²SCAN without spin and with Fermi smearing of 0.3 eV, for the pair and its atoms, so that both codes treat spin and occupations alike. The values are free energies. VASP had its PBE-made files, a cubic box of 11 Å and the stated cutoff. Its error is against PySCF with all electrons, and includes those of its frozen cores, its overlapping spheres, its cutoff and its box, and that of PySCF's basis. The box's reached 3.5% in tests with Cs, at 3 eV. VASP's error is given as a percentage only where the all-electron repulsion is over 3 eV. A null is a run that didn't converge or finish, as VASP's may not where its spheres overlap far.", "values": [{"distance_Å": 1.2, "all_electrons_eV": 149.0, "VASP_eV": {"Os and Pb at 400 eV": 34.81, "Os_pv and Pb_d at 400 eV": 108.1, "Os_sv_GW and Pb_sv_GW at 900 eV": 166.7}, "error_in_%": {"Os and Pb at 400 eV": -76.6, "Os_pv and Pb_d at 400 eV": -27.5, "Os_sv_GW and Pb_sv_GW at 900 eV": 11.9}}, {"distance_Å": 1.3, "all_electrons_eV": 96.29, "VASP_eV": {"Os and Pb at 400 eV": 26.24, "Os_pv and Pb_d at 400 eV": 74.04, "Os_sv_GW and Pb_sv_GW at 900 eV": 104.8}, "error_in_%": {"Os and Pb at 400 eV": -72.8, "Os_pv and Pb_d at 400 eV": -23.1, "Os_sv_GW and Pb_sv_GW at 900 eV": 8.9}}, {"distance_Å": 1.4, "all_electrons_eV": 61.98, "VASP_eV": {"Os and Pb at 400 eV": 19.52, "Os_pv and Pb_d at 400 eV": 50.43, "Os_sv_GW and Pb_sv_GW at 900 eV": 65.83}, "error_in_%": {"Os and Pb at 400 eV": -68.5, "Os_pv and Pb_d at 400 eV": -18.6, "Os_sv_GW and Pb_sv_GW at 900 eV": 6.2}}, {"distance_Å": 1.5, "all_electrons_eV": 39.55, "VASP_eV": {"Os and Pb at 400 eV": 14.09, "Os_pv and Pb_d at 400 eV": 33.88, "Os_sv_GW and Pb_sv_GW at 900 eV": 41.2}, "error_in_%": {"Os and Pb at 400 eV": -64.4, "Os_pv and Pb_d at 400 eV": -14.3, "Os_sv_GW and Pb_sv_GW at 900 eV": 4.2}}, {"distance_Å": 1.6, "all_electrons_eV": 24.67, "VASP_eV": {"Os and Pb at 400 eV": 9.604, "Os_pv and Pb_d at 400 eV": 22.09, "Os_sv_GW and Pb_sv_GW at 900 eV": 25.43}, "error_in_%": {"Os and Pb at 400 eV": -61.1, "Os_pv and Pb_d at 400 eV": -10.4, "Os_sv_GW and Pb_sv_GW at 900 eV": 3.1}}, {"distance_Å": 1.8, "all_electrons_eV": 7.692, "VASP_eV": {"Os and Pb at 400 eV": 2.841, "Os_pv and Pb_d at 400 eV": 7.383, "Os_sv_GW and Pb_sv_GW at 900 eV": 7.918}, "error_in_%": {"Os and Pb at 400 eV": -63.1, "Os_pv and Pb_d at 400 eV": -4.0, "Os_sv_GW and Pb_sv_GW at 900 eV": 2.9}}, {"distance_Å": 2.0, "all_electrons_eV": 0.021, "VASP_eV": {"Os and Pb at 400 eV": -1.332, "Os_pv and Pb_d at 400 eV": 0.054, "Os_sv_GW and Pb_sv_GW at 900 eV": 0.075}}, {"distance_Å": 2.2, "all_electrons_eV": -3.114, "VASP_eV": {"Os and Pb at 400 eV": -3.453, "Os_pv and Pb_d at 400 eV": -3.077, "Os_sv_GW and Pb_sv_GW at 900 eV": -3.105}}, {"distance_Å": 2.4, "all_electrons_eV": -4.071, "VASP_eV": {"Os and Pb at 400 eV": -4.159, "Os_pv and Pb_d at 400 eV": -4.051, "Os_sv_GW and Pb_sv_GW at 900 eV": -4.069}}]}, "notes_on_the_results": {"doubts": ["At 2.4 Å a coupled-cluster amplitude is over 0.25, so one determinant describes the pair poorly, and MP2 and CCSD(T) are less sure there."]}, "run_times": ["a free atom's levels in PySCF, in r²SCAN and then Hartree–Fock, to choose its frozen core, 2 runs (1 atoms): 9 to 20 s each on 16 vCPUs (AMD EPYC).", "all-electron runs of a free atom in PySCF: a search of its configurations in r²SCAN, and then LDA, PBE0, ωB97M-V, Hartree–Fock, MP2 and CCSD(T), 2 runs (1 atoms): 84 to 340 s each on 16 vCPUs (AMD EPYC, Intel Xeon).", "all-electron runs of the pair at each distance in PySCF: a search of its configurations in r²SCAN, and then LDA, PBE0, ωB97M-V, Hartree–Fock, MP2 and CCSD(T) (2 atoms): 13,810 s on 32 vCPUs (AMD EPYC).", "a search of the pair's configurations, in all-electron Hartree–Fock in PySCF (2 atoms): 11,058 s on 32 vCPUs (AMD EPYC).", "all-electron runs of a free atom in PySCF, from each high-spin filling of its s and d orbitals: r²SCAN, LDA, PBE0, ωB97M-V, Hartree–Fock, MP2 and CCSD(T) (1 atoms): 631 s on 16 vCPUs (AMD EPYC).", "all-electron r²SCAN single points without spin in PySCF, of the pair and its atoms (2 atoms): 844 s on 16 vCPUs (Intel Xeon)."]}